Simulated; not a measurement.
{"formula": "Fe6Pd12Zn", "space_group": "R-3", "property": "electric field gradients and quadrupole couplings", "method": {"name": "r²SCAN", "program": "our DFT code", "known_error": "In our tests on 74 crystals, none a known magnet or with a U, 83 quadrupole couplings lay typically 10% from the measured ones, but small ones can be far off, and in four salts with nearly degenerate d orbitals Fe's Mössbauer splittings were mostly 1.6 to 3 times too large."}, "notes": ["The gradients are for atoms at rest. Vzz is the tensor's principal value of largest size. A coupling is the size of eQVzz/h, for the isotope's tabulated quadrupole moment Q (Stone, IAEA, INDC(NDS)-0833, 2021). A site's number counts its element's sites in the structure's order.", "The gradients are those of the magnetic state, whose order, uneven filling of the orbitals or slight distortion can give a site a gradient or an asymmetry that the structure's symmetry forbids. Where it makes a site's atoms differ, the largest is given. An NQR line leaves out the hyperfine field of that order, which would split it.", "The remaining notes are on the crystal's structure and ground state.", "r²SCAN puts the magnetic metals Cr, Fe and Co too low in energy beside many of their compounds, so one that has been made can seem unstable, most of all where that element is among its competing phases.", "r²SCAN can give a metal moments that are too large, or that the real one lacks, and can choose the wrong order."], "caution": "Some of these results are doubtful; see the notes after them.", "structure": {"cell": {"a": 11.836, "c": 6.658}, "sites": [["Fe", "18f", 0.0289, 0.2758, 0.3374], ["Pd", "18f", 0.0087, 0.1396, 0.6644], ["Pd", "18f", 0.0657, 0.5598, 0.6711], ["Zn", "3a", 0, 0, 0]], "relaxed_in": "r²SCAN", "starting_structure": "a calculated one from the Alexandria database"}, "values": {"sites": {"Fe": {"Vzz_1e21_V_per_m2": -1.15, "asymmetry": 0.4}, "Pd1": {"Vzz_1e21_V_per_m2": -3.84, "asymmetry": 0.78, "isotope": "105Pd", "quadrupole_coupling_size_MHz": 61.3, "highest_NQR_line_MHz": 16.8}, "Pd2": {"Vzz_1e21_V_per_m2": 2.7, "asymmetry": 0.37, "isotope": "105Pd", "quadrupole_coupling_size_MHz": 43.1, "highest_NQR_line_MHz": 12.6}, "Zn": {"Vzz_1e21_V_per_m2": 0.59, "asymmetry": 0.0, "Vzz_axis": "along c", "isotope": "67Zn", "quadrupole_coupling_size_MHz": 1.74, "highest_NQR_line_MHz": 0.522}}}, "ground_state": {"method": "r²SCAN", "program": "our DFT code", "energy_above_hull_meV_per_atom": 42, "magnetic_order": "ferromagnetic"}, "notes_on_the_results": {"notes": ["The gradient at Pd1 and Pd2 is what is left of large parts that cancel. In our repeats of gradients over 0.3 × 10²¹ V/m² that passed our other checks, our DFT code's and VASP's sizes differed by over a quarter at 3 of 36 sites of Pd and 12 of 55 of Pt.", "At Fe, Pd1 and Pd2, a coarser mesh of k-points may change the gradient by up to a quarter, or by 0.04 × 10²¹ V/m² where it is small."]}, "run_times": {"this_property": ["Our DFT code, r²SCAN single point with electric field gradients, 2 runs (19 atoms, spin-polarised): 1.7 min (392 k-points) and 4.3 min (756 k-points) on 16 vCPUs (Intel Xeon)."]}}